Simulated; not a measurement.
{"formula": "CuAu12Zn3", "space_group": "P4/mmm", "property": "Mössbauer parameters", "of": {"nucleus": "197Au"}, "method": {"name": "r²SCAN", "program": "dft", "known_error": "Those of linear gold(I) were 11 to 38% too small, and those of square-planar gold(III) up to 1.9 mm/s off, most of all where the measured one is near zero."}, "notes": ["Spin–orbit coupling is left out, which can move the gradients at and beside Au. In our tests it moved some heavy elements' by next to nothing, and Bi's in Bi₂Se₃ by over half."], "caution": "Some of these results are doubtful; see the notes after them.", "values": {"sites": {"Au1": {"isomer_shift_mm_per_s": null, "quadrupole_splitting_mm_per_s": -0.51, "Vzz_1e21_V_per_m2": -4.78, "asymmetry": 0, "Vzz_axis": "along c"}, "Au2": {"isomer_shift_mm_per_s": null, "quadrupole_splitting_mm_per_s": -0.96, "Vzz_1e21_V_per_m2": -9.08, "asymmetry": 0, "Vzz_axis": "along c"}, "Au3": {"isomer_shift_mm_per_s": null, "quadrupole_splitting_mm_per_s": -0.99, "Vzz_1e21_V_per_m2": -9.31, "asymmetry": 0, "Vzz_axis": "along c"}, "Au4": {"isomer_shift_mm_per_s": null, "quadrupole_splitting_mm_per_s": -0.83, "Vzz_1e21_V_per_m2": -7.85, "asymmetry": 0.05, "Vzz_axis": "at right angles to c"}, "Au5": {"isomer_shift_mm_per_s": null, "quadrupole_splitting_mm_per_s": -1.0, "Vzz_1e21_V_per_m2": -9.45, "asymmetry": 0.04, "Vzz_axis": "at right angles to c"}}}, "structure": {"cell": {"a": 4.048, "c": 16.131}, "sites": [["Cu", "1a", 0, 0, 0], ["Au", "1c", 0.5, 0.5, 0], ["Au", "1d", 0.5, 0.5, 0.5], ["Au", "2h", 0.5, 0.5, 0.2486], ["Au", "4i", 0, 0.5, 0.123], ["Au", "4i", 0, 0.5, 0.3741], ["Zn", "1b", 0, 0, 0.5], ["Zn", "2g", 0, 0, 0.2469]], "relaxed_in": "r²SCAN", "starting_structure": "a calculated one from the Alexandria database"}, "ground_state": {"method": "r²SCAN", "program": "dft", "energy_above_hull_meV_per_atom": 22, "magnetic_order": "none"}, "notes_on_the_results": {"notes": ["The parameters are for atoms at rest. Velocities are for the γ ray of 77.3 keV. The splitting has the sign of eQVzz, for the ground level's tabulated quadrupole moment Q of +547 mb (Stone, IAEA, INDC(NDS)-0833, 2021). A site's number counts its element's sites in the structure's order.", "At Au1 the isomer shift comes out as +0.06 mm/s.", "At Au1, a coarser mesh of k-points changes the quadrupole splitting by 0.03 mm/s.", "At Au2 the isomer shift comes out as +0.17 mm/s.", "At Au3 the isomer shift comes out as +0.22 mm/s.", "At Au4 the isomer shift comes out as +0.16 mm/s.", "At Au4, a coarser mesh of k-points changes the quadrupole splitting by 0.10 mm/s.", "At Au5 the isomer shift comes out as +0.15 mm/s.", "At Au5, a coarser mesh of k-points changes the quadrupole splitting by 0.06 mm/s.", "By Löwdin's projections in the DFT code, Au2's d orbitals hold 9.77 electrons, and dxy + dx²−y² − (dxz + dyz)/2 − dz² is +0.01, with z along the axis of Vzz; Au3's d orbitals hold 9.77 electrons, and dxy + dx²−y² − (dxz + dyz)/2 − dz² is +0.01, with z along the axis of Vzz; Au5's d orbitals hold 9.77 electrons, and dxy + dx²−y² − (dxz + dyz)/2 − dz² is +0.01, with z along the axis of Vzz. These counts move charge from anions to cations, so they compare only between sites with like neighbours, and to about 0.03 electron. A positive imbalance makes Vzz more positive, but uneven p orbitals, which aren't counted, often outweigh it.", "The isomer shift is against a source in Pt, from the density at the nucleus by a straight line that is fitted to the measured shifts of 12 sites. It misses those by nearly a fifth of their range, so the shift isn't given as a value."]}, "run_times": {"this_property": ["r²SCAN single point with electric field gradients (16 atoms, 726 k-points): 3.1 min on 4 vCPUs (Intel Xeon).", "r²SCAN single point with electric field gradients on a coarser k-mesh as a check (16 atoms, 324 k-points): 38 s on 4 vCPUs (Intel Xeon).", "r²SCAN single point (16 atoms, 768 k-points): 17 s on 16 vCPUs (AMD EPYC).", "Together these used 19 vCPU-minutes."]}}